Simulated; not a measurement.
{"formula": "C5H9N9", "space_group": "P2_1/m", "property": "Bader charges", "method": {"name": "r²SCAN+rVV10, with Bader's analysis of the density", "program": "our DFT code", "known_error": "In our tests on over 100 crystals, our DFT code's and VASP's mean charges of an element differed by 0.01 e in the median, and by about 0.3 e at most, in perchlorates, where our DFT code's match a calculation with all the electrons."}, "notes": ["Sites are numbered by element in the order of the structure's list, and are given only where an element's atoms differ by 0.05 e or more.", "A Bader charge is not an oxidation state: in a salt it's usually smaller, and in an alloy it also counts how the atoms share the space.", "Our own script averages the atoms' charges, and gives any maximum of the density on a bond between two like atoms of a non-metal or metalloid to those atoms.", "The remaining notes are on the crystal's structure and ground state.", "In a crystal of molecules, the gap in r²SCAN+rVV10 was typically 35 to 45% narrower than by G₀W₀ in our tests."], "structure": {"cell": {"a": 3.652, "b": 19.088, "c": 5.655, "beta": 94.18}, "sites": [["C", "2e", 0.1472, 0.25, 0.0671], ["C", "4f", 0.1071, 0.5676, 0.2156], ["C", "4f", 0.5246, 0.6869, 0.6107], ["H", "2e", 0.3337, 0.25, 0.9248], ["H", "4f", -0.0249, 0.2036, 0.0518], ["H", "4f", -0.0141, 0.5209, 0.2878], ["H", "4f", 0.1006, 0.1007, 0.8754], ["H", "4f", 0.3078, 0.5532, 0.0904], ["N", "2e", 0.3476, 0.25, 0.3019], ["N", "4f", 0.2865, 0.6068, 0.4104], ["N", "4f", 0.3497, 0.6754, 0.3987], ["N", "4f", 0.4125, 0.5775, 0.6098], ["N", "4f", 0.4345, 0.1276, 0.258]], "relaxed_in": "r²SCAN+rVV10", "starting_structure": "a measured one from the Crystallography Open Database"}, "values": {"mean_charges_e": {"C": 0.79, "H": 0.09, "N": -0.53}, "charges_of_unlike_sites_e": {"C1": 0.31, "C2": 0.3, "C3": 1.53, "N1": -1.34, "N2": -0.35, "N3": -0.65, "N4": -0.08, "N5": -0.63}, "mean_basin_volumes_Å3": {"C": 7.5, "H": 5.5, "N": 12.1}}, "ground_state": {"method": "r²SCAN+rVV10", "program": "our DFT code", "energy_above_hull_meV_per_atom": 295, "magnetic_order": "none"}, "notes_on_the_results": {"notes": ["The remaining notes are on the crystal's structure and ground state.", "Its volume ends 8% smaller than in the measured structure from which it began. The calculation leaves out thermal and zero-point expansion."]}, "run_times": {"this_property": ["Our DFT code, r²SCAN+rVV10 single point with Bader charges (46 atoms, 120 k-points): 24 s on 16 vCPUs (AMD EPYC)."]}}